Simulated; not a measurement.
{"material": "amorphous Sc₀.₉Zr₀.₁O₁.₅₅ on 4H-SiC", "family": "amorphous insulators on GaN and silicon carbide", "design": {"channel": "4H-SiC", "host": "Sc", "guest": "Zr", "share": 0.1, "nitrogen": 0}, "what": "one cell of amorphous Sc₀.₉Zr₀.₁O₁.₅₅", "formula": "Sc36Zr4O62", "method": "Quenched from the melt with the learned potential PET-MAD, which also gave the vibrations, and relaxed with its cell in r²SCAN (our DFT code). The gap with vibrations is from one snapshot, so its difference from the gap at rest is noisy. A gap is at Γ. It passes over one filled level for every 20 anions, and up to as many empty ones that are spread over fewer than ten atoms. Our DFT code is version 0.2.0, and VASP is version 6.6.1, in our patched build r10. PET-MAD gives forces in two ways, as the gradient of its energy and by a quicker direct prediction, which needn't agree with it. This cell was quenched with the gradient, and the glasses in the method's own check against measurements with the direct forces. The optical permittivity is from r²SCAN in VASP.", "check_against_measurements": {"summary": "Barriers for holes were compared with 18 photoemission values from three groups, mostly of simple oxides on GaN. A change of insulator within one group's values was 0.63 eV off, against 1.03 eV for predicting no change, but among the metal oxides alone it was hardly better than predicting no change. Barriers for electrons failed the same check (1.6 eV off, no better than no change), and oxynitrides, the interface's own dipole and the other properties are unchecked.", "properties": {"barrier for holes": {"bar": "missed, with an error in a change of 0.63 eV, where 0.5 was allowed and predicting no change gives 1.03", "least_change_taken_as_resolved": "0.65 eV"}}, "failed": {"barrier for electrons": "an error in a change of 1.63 eV, against a bar of 0.50 and 1.60 for predicting no change"}}, "known_limit": "Against 12 measured cases on GaN and SiC, ten of this method's conduction edges were within about 0.8 eV, as often high as low. MgO's was about 3 eV too low, and that of an oxide of Al and Ti 1.5 eV too high. So a change in the barrier for electrons between insulators was no better than predicting none.", "caveats": ["By our own rule, a cell is partly crystallised if its cations' strongest Bragg peak is over half a perfect crystal's. Glassy ones have 0.15 to 0.4 of it, and some lie between.", "The hybrid's gaps of these glasses can miss those of real films by about 2 eV either way. Silica's is 9.9 eV against a measured 8.9 (Afanas'ev and Stesmans, 2000), and MgO's barriers on GaN are 2.3 eV for holes and 0.1 for electrons, against a measured 1.2 and 2.8 (Supardan and colleagues, 2019)."], "quench_ps": 14.1, "partly_crystallised": false, "density_g_cm3": 3.952, "optical_permittivity_zz": 4.298, "gap_ev": {"r2scan": 4.156, "hse06": 5.289, "dielectric_dependent_pbe0": 5.886, "dielectric_dependent_pbe0_with_vibrations": 5.821}, "cations": {"Sc": {"anions_around": 5.972, "median_bond_angstrom": 2.113}, "Zr": {"anions_around": 6.0, "median_bond_angstrom": 2.078}}, "largest_force_left_ev_angstrom": 0.031, "structure_from_learned_potential": {"lattice_angstrom": [[10.777, 0.0, 0.0], [0.0, 10.777, 0.0], [0.0, 0.0, 10.777]], "sites_fractional": [["Sc", 0.006, 0.5041, 0.1028], ["Sc", 0.6057, 0.8479, 0.0044], ["O", 0.6597, 0.1976, 0.0159], ["Sc", 0.2565, 0.3579, 0.1583], ["Sc", 0.276, 0.0766, 0.3151], ["O", 0.1959, 0.0048, 0.731], ["O", 0.6492, 0.9418, 0.1598], ["Sc", 0.0102, 0.9196, 0.3523], ["O", 0.7718, 0.7326, 0.9987], ["O", 0.4037, 0.963, 0.2528], ["Sc", 0.8981, 0.7808, 0.1394], ["O", 0.6134, 0.4939, 0.9064], ["O", 0.1434, 0.9637, 0.2293], ["Sc", 0.2662, 0.3971, 0.8558], ["Sc", 0.1932, 0.8739, 0.5895], ["Sc", 0.5978, 0.5735, 0.4863], ["Sc", 0.3456, 0.6265, 0.6102], ["Zr", 0.0584, 0.433, 0.6012], ["O", 0.3001, 0.7019, 0.2285], ["O", 0.0124, 0.8457, 0.528], ["Sc", 0.1663, 0.6316, 0.3568], ["O", 0.7845, 0.8639, 0.6475], ["O", 0.375, 0.4319, 0.2939], ["O", 0.4487, 0.4697, 0.5417], ["O", 0.7668, 0.6452, 0.4561], ["Zr", 0.8522, 0.4995, 0.3635], ["O", 0.5292, 0.663, 0.3332], ["O", 0.5689, 0.9448, 0.4589], ["Sc", 0.8426, 0.8141, 0.8466], ["O", 0.3522, 0.2439, 0.6165], ["Sc", 0.1396, 0.6861, 0.8501], ["Sc", 0.5165, 0.338, 0.0032], ["O", 0.6915, 0.2507, 0.7581], ["Sc", 0.5881, 0.8593, 0.6642], ["Sc", 0.7998, 0.2249, 0.1522], ["O", 0.0572, 0.6743, 0.029], ["O", 0.9131, 0.3521, 0.4783], ["O", 0.8514, 0.594, 0.1921], ["O", 0.263, 0.7616, 0.7178], ["Sc", 0.3182, 0.3641, 0.4638], ["Sc", 0.4429, 0.6288, 0.91], ["O", 0.1351, 0.2812, 0.7547], ["O", 0.8666, 0.4522, 0.9647], ["O", 0.8432, 0.8704, 0.3043], ["Sc", 0.0598, 0.9878, 0.859], ["O", 0.8348, 0.6466, 0.7474], ["O", 0.9178, 0.185, 0.9877], ["O", 0.5191, 0.7807, 0.8311], ["O", 0.6507, 0.1686, 0.262], ["O", 0.2151, 0.5195, 0.5208], ["Sc", 0.4631, 0.0947, 0.5355], ["O", 0.9031, 0.3571, 0.2303], ["Sc", 0.9967, 0.3243, 0.8781], ["Sc", 0.0579, 0.0798, 0.11], ["O", 0.1296, 0.4855, 0.2416], ["O", 0.9916, 0.5768, 0.4866], ["Sc", 0.5108, 0.0695, 0.1347], ["O", 0.3638, 0.4759, 0.0277], ["O", 0.6008, 0.4325, 0.1576], ["Sc", 0.5042, 0.347, 0.6855], ["O", 0.5086, 0.7197, 0.5726], ["O", 0.9045, 0.3755, 0.7173], ["O", 0.1125, 0.5196, 0.7716], ["O", 0.1534, 0.2096, 0.23], ["O", 0.2763, 0.7545, 0.4674], ["O", 0.1411, 0.2959, 0.4939], ["O", 0.4221, 0.2965, 0.8505], ["Sc", 0.7497, 0.2844, 0.5644], ["Sc", 0.4404, 0.5805, 0.1959], ["Sc", 0.8835, 0.7146, 0.5748], ["Zr", 0.7668, 0.4828, 0.7925], ["O", 0.2876, 0.0139, 0.4944], ["O", 0.6657, 0.4606, 0.6404], ["O", 0.916, 0.1041, 0.243], ["O", 0.7915, 0.1075, 0.4925], ["O", 0.3723, 0.5262, 0.7706], ["O", 0.9502, 0.9212, 0.0166], ["O", 0.9196, 0.0816, 0.7611], ["O", 0.687, 0.4169, 0.3963], ["O", 0.4647, 0.9894, 0.6966], ["Sc", 0.0054, 0.2296, 0.363], ["Sc", 0.1925, 0.804, 0.1181], ["Sc", 0.901, 0.0069, 0.5926], ["Sc", 0.7098, 0.9981, 0.3363], ["O", 0.5442, 0.6745, 0.0674], ["O", 0.1851, 0.0049, 0.9891], ["O", 0.7085, 0.9492, 0.8684], ["O", 0.4655, 0.9747, 0.9845], ["O", 0.3976, 0.2048, 0.3775], ["O", 0.2901, 0.7513, 0.9563], ["Sc", 0.3607, 0.9162, 0.8459], ["Sc", 0.1908, 0.1567, 0.6197], ["O", 0.0549, 0.7518, 0.2625], ["O", 0.0215, 0.8188, 0.7887], ["Sc", 0.7038, 0.5616, 0.0672], ["Zr", 0.7598, 0.1261, 0.8727], ["Sc", 0.4376, 0.8169, 0.3797], ["Sc", 0.5435, 0.3136, 0.3088], ["O", 0.1284, 0.376, 0.0032], ["O", 0.0454, 0.0758, 0.4786], ["O", 0.417, 0.2386, 0.1294], ["O", 0.5763, 0.2422, 0.5366]]}, "structure_after_r2scan": {"lattice_angstrom": [[10.774, 0.096, 0.17], [0.096, 10.675, 0.25], [0.17, 0.25, 10.878]], "sites_fractional": [["Sc", 0.0017, 0.5149, 0.1023], ["Sc", 0.6211, 0.8451, 0.9907], ["O", 0.6715, 0.1967, 0.0197], ["Sc", 0.248, 0.3755, 0.1669], ["Sc", 0.3074, 0.0821, 0.3022], ["O", 0.1837, 0.9955, 0.7316], ["O", 0.6984, 0.9265, 0.1439], ["Sc", 0.0194, 0.9309, 0.3464], ["O", 0.7855, 0.7345, 0.9913], ["O", 0.4449, 0.9659, 0.2555], ["Sc", 0.8622, 0.8097, 0.1514], ["O", 0.6145, 0.4909, 0.9042], ["O", 0.171, 0.9696, 0.2303], ["Sc", 0.27, 0.3965, 0.8712], ["Sc", 0.1917, 0.8807, 0.5771], ["Sc", 0.5787, 0.5653, 0.4785], ["Sc", 0.3281, 0.6207, 0.6029], ["Zr", 0.0345, 0.4601, 0.5915], ["O", 0.28, 0.6945, 0.2062], ["O", 0.0155, 0.8458, 0.5258], ["Sc", 0.1559, 0.64, 0.3478], ["O", 0.7767, 0.8648, 0.6331], ["O", 0.3695, 0.4342, 0.2948], ["O", 0.4329, 0.4592, 0.5447], ["O", 0.7426, 0.6363, 0.434], ["Zr", 0.8349, 0.4937, 0.3521], ["O", 0.5095, 0.667, 0.3318], ["O", 0.5695, 0.9484, 0.478], ["Sc", 0.8204, 0.7836, 0.8096], ["O", 0.3348, 0.2372, 0.6284], ["Sc", 0.1351, 0.6816, 0.8419], ["Sc", 0.5208, 0.3388, 0.0065], ["O", 0.6982, 0.2668, 0.7668], ["Sc", 0.5791, 0.851, 0.6559], ["Sc", 0.8127, 0.2123, 0.153], ["O", 0.0776, 0.6653, 0.022], ["O", 0.9035, 0.3597, 0.477], ["O", 0.8435, 0.6012, 0.1873], ["O", 0.2322, 0.7451, 0.696], ["Sc", 0.3045, 0.3598, 0.4694], ["Sc", 0.4551, 0.6333, 0.8978], ["O", 0.1509, 0.2557, 0.8111], ["O", 0.8629, 0.4621, 0.9597], ["O", 0.8401, 0.8705, 0.3566], ["Sc", 0.0448, 0.9856, 0.8716], ["O", 0.8453, 0.627, 0.7025], ["O", 0.9288, 0.1784, 0.9866], ["O", 0.5891, 0.7529, 0.8209], ["O", 0.6605, 0.1605, 0.2635], ["O", 0.2, 0.5233, 0.5134], ["Sc", 0.4461, 0.0914, 0.5534], ["O", 0.8952, 0.3514, 0.2281], ["Sc", 0.0042, 0.342, 0.8836], ["Sc", 0.083, 0.0903, 0.1145], ["O", 0.1143, 0.4852, 0.2478], ["O", 0.9756, 0.588, 0.4584], ["Sc", 0.5471, 0.0636, 0.129], ["O", 0.3666, 0.4721, 0.0276], ["O", 0.5989, 0.4352, 0.1539], ["Sc", 0.4947, 0.3419, 0.6904], ["O", 0.4936, 0.7161, 0.569], ["O", 0.9118, 0.3669, 0.7204], ["O", 0.1065, 0.5057, 0.7739], ["O", 0.1653, 0.2172, 0.244], ["O", 0.268, 0.7513, 0.4539], ["O", 0.1226, 0.3036, 0.519], ["O", 0.4256, 0.2913, 0.8612], ["Sc", 0.7392, 0.2846, 0.5614], ["Sc", 0.4355, 0.5914, 0.1917], ["Sc", 0.8616, 0.7343, 0.5198], ["Zr", 0.761, 0.4722, 0.7794], ["O", 0.3107, 0.9899, 0.4717], ["O", 0.6541, 0.4595, 0.6344], ["O", 0.9377, 0.0985, 0.2512], ["O", 0.8009, 0.1142, 0.4926], ["O", 0.3696, 0.5302, 0.7738], ["O", 0.9871, 0.9247, 0.0599], ["O", 0.9338, 0.0921, 0.7509], ["O", 0.6706, 0.4016, 0.3976], ["O", 0.4493, 0.9722, 0.7087], ["Sc", 0.0103, 0.232, 0.3732], ["Sc", 0.1706, 0.8086, 0.1045], ["Sc", 0.9097, 0.005, 0.5949], ["Sc", 0.7115, 0.0069, 0.3692], ["O", 0.5456, 0.6769, 0.0576], ["O", 0.1954, 0.0094, 0.9802], ["O", 0.7365, 0.9564, 0.865], ["O", 0.4828, 0.9745, 0.9844], ["O", 0.403, 0.2094, 0.3949], ["O", 0.3004, 0.7662, 0.9288], ["Sc", 0.3425, 0.9479, 0.869], ["Sc", 0.1645, 0.1707, 0.6575], ["O", 0.0406, 0.7649, 0.2556], ["O", 0.0006, 0.8197, 0.8117], ["Sc", 0.7093, 0.5608, 0.0551], ["Zr", 0.7754, 0.1338, 0.872], ["Sc", 0.4351, 0.828, 0.3952], ["Sc", 0.5356, 0.3101, 0.2944], ["O", 0.1255, 0.3834, 0.0182], ["O", 0.0564, 0.0743, 0.4826], ["O", 0.4334, 0.2261, 0.1454], ["O", 0.5734, 0.2193, 0.5738]]}, "run_times": ["r²SCAN and HSE06 on the channel's crystal in our DFT code (8 atoms): 8 s on 16 vCPUs (Intel Xeon).", "melt and quench of the insulator on the channel with PET-MAD, 10 runs (282 atoms): 1,263 to 1,778 s each on 16 vCPUs (AMD EPYC).", "r²SCAN relaxation of the stack in our DFT code, 10 runs (378 atoms): 177 to 737 s each on 16 vCPUs (AMD EPYC, Intel Xeon).", "melt, quench and vibrations of the glass with PET-MAD, on its energy's gradient, 6 runs (102 atoms): 2,835 to 3,327 s each on 4 vCPUs (AMD EPYC).", "r²SCAN relaxation of the glass in our DFT code, 6 runs (102 atoms): 79 to 308 s each on 16 vCPUs (AMD EPYC, Intel Xeon).", "levels of the glass in our DFT code, once with HSE06 and twice with dielectric-dependent PBE0, 6 runs (102 atoms): 194 to 347 s each on 16 vCPUs (AMD EPYC, Intel Xeon)."]}